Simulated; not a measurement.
{"subject": "MgZnO₂ with F on 3.12% of the O sites (1.3×10²¹ cm⁻³)", "series": ["Dopants on 3.12% of the O sites of MgZnO₂ (1.3×10²¹ cm⁻³)", "F on O in MgZnO₂"], "host": {"name": "MgZnO₂", "space_group": "Pmc2_1", "conventional_vectors_ang": {"a": [-3.265, 0.0, 0.0], "b": [0.0, 5.614, 0.0], "c": [0.0, 0.0, -5.153]}, "about": "Its lattice was relaxed beforehand in our DFT code, with r²SCAN. It's an ordered model of an alloy whose real crystals are usually disordered.", "conduction_edge_at": "Γ", "valence_edge_at": "Γ"}, "cell": {"about": "One neutral dopant in a periodic cell with the undoped lattice, so the dopants form an ordered array, all of them substitutional, with no pairs, clusters or compensating defects. It doesn't show whether so much can be dissolved, or how much of it would be active in a real sample. In particular, one neutral dopant can't form a negative DX centre by taking another's electron.", "formula": "Mg16Zn16O31F", "nearest_dopants_apart_ang": 10.0, "vectors_ang": [[6.529, 5.614, 5.153], [-6.529, -5.614, 5.153], [6.529, -5.614, -5.153]]}, "structure": {"method": "r²SCAN in VASP 6.6.1 (our patched build), on a k-mesh of 3×3×3, through Γ, with our own optimiser. PBEsol first relaxed 12 starts with no symmetry in a cell of 64 atoms: the dopant on each of the 2 distinct sites, and on the best one or two, with its neighbours moved out or in, with a bond broken in either of two ways, and shaken. r²SCAN then relaxed the lowest few there, each with the symmetry that it nearly had, and the best once more with no symmetry and a bond stretched. A form with less symmetry is taken only if it's lower by about 0.03 eV. In r²SCAN, a dopant whose valence differs from the replaced atom's began with a moment, and unless one is given lost it, or was lower without it. A hybrid's own relaxation, which wasn't run, might trap a carrier that this leaves free.", "site": "O 2a, beside 2 Mg and 2 Zn", "point_group": "m", "keeps_the_site's_symmetry": true, "dopant's_move_ang": 0.12, "bonds_ang": ["Mg 2.004", "Mg 2.013", "Zn 2.293", "Zn 2.293"], "the_replaced_atom's_bonds_ang": ["Mg 1.967", "Mg 1.973", "Zn 1.983", "Zn 1.983"], "atoms_near_the_dopant_ang": ["F 0.000 0.000 0.000", "Mg 0.000 -1.877 -0.701", "Mg 0.000 0.116 2.009", "Zn 1.837 1.147 -0.752", "Zn -1.837 1.147 -0.752", "O 0.000 -1.760 2.492", "O -1.637 1.031 2.460", "O 1.637 1.031 2.460", "O 1.638 -2.686 -0.087", "O -1.638 -2.686 -0.087", "O 0.000 -1.725 -2.642", "O 3.270 0.068 -0.064", "O -3.270 0.068 -0.064", "O 1.623 1.022 -2.672", "O -1.623 1.022 -2.672", "Mg 0.000 0.123 -3.297", "O 1.630 2.934 -0.090", "O -1.630 2.934 -0.090", "Zn -1.646 -2.707 1.906", "Zn 1.646 -2.707 1.906", "Mg 3.269 -1.797 -0.689", "Mg -3.276 0.120 1.909", "Mg 3.276 0.120 1.909", "Mg -3.269 -1.797 -0.689", "Zn -1.632 2.927 1.911", "Zn 1.632 2.927 1.911", "Mg 0.000 3.842 -0.684"], "other_forms": [{"energy_over_it_eV": 0.04, "site": "O 2b, beside 2 Mg and 2 Zn", "point_group": "m", "keeps_the_site's_symmetry": true, "dopant's_move_ang": 0.1, "bonds_ang": ["Mg 1.989", "Mg 1.989", "Zn 2.265", "Zn 2.337"]}], "notes": ["Another site or form lies close, and the other methods might prefer it."]}, "lattice_strain": {"method": "r²SCAN in VASP 6.6.1 (our patched build): the doped cell's stress, less the undoped cell's and corrected for the plane waves' cutoff and the forces left on its atoms, over the host's stiffness. This is the strain that would free the cell, to first order, averaged over the dopant's orientations. It includes the free carriers' own effect. The bands below are at the undoped lattice, and the gap's further change is the undoped host's under this strain, in r²SCAN.", "known_error": "Against measured lattices, for 17 dopants in Si, Ge, diamond, GaAs, GaSb and two oxides, the median error in the strain over the dopants' density was 0.25 Å³, or 9%, with every sign right, which passed our check. In those oxides, Nb's in SrTiO₃ was 1% too large, and Sn's in In₂O₃ 37% too small. It has no layered host.", "mean_linear_strain_percent": 0.346, "by_axis_percent": {"along a": 0.295, "along b": 0.358, "along c": 0.386}, "linear_strain_over_the_dopants'_density_ang3": 2.61, "gap's_further_change_eV": -0.034}, "bands": {"method": "Each method is a self-consistent run in VASP 6.6.1 (our patched build) on the structure above, with a Gaussian smearing of 0.08 eV and no spin–orbit coupling. Our own script unfolds its orbitals by projecting them on the host's Bloch states. A doped cell's band edge is where most of the weight of the host's edge state has gone, so the dopant's own states may lie in the gap beyond it. Where the dopant splits degenerate states, an edge or valley is the mean of those that fold onto one k-point of the cell. Changes are from the same cell with no dopant, and an edge's own shift is against the mean potential at the cores of the host's atoms beyond the dopant's neighbours. A share on an atom is that of the weight within all the atoms' spheres. Carriers count as free where over half of their orbital (or 35%, if that gives a whole number of them) lies on the host's few states nearest the edge, or nearly all on its nearest dozen, and the edge itself holds some. Two filled orbitals that share one such state evenly count as one. The plane waves reach 430 eV, with the PAW files F, Mg_GW, O_GW and Zn_GW. The undoped host's Fermi surface for that many carriers comes from fine k-meshes of its primitive cell, in the same method, at 0 K, and gives the rigid bands' values. The unfolded band's shift and slope at one pair of k-points then give the values with the dopant, and those with the same carriers in a uniform background in its place. Those points lie away from the array's Bragg planes, on HSE06's surface for the nearest of 0.5, 1, 2 or 3 carriers in the cell. An ordered array also slows an orbital just by mixing in the host's states that it folds nearby, as a random alloy wouldn't. So the slope is divided by that which the same mixture of up to 14 of the nearest would have in the rigid bands. The Fermi level and the edges keep the array's repulsion between those states, except among nearly level ones, whose mean is taken. The optical mass is ne²/ε₀ωp², with ωp unscreened, so a measured plasma edge lies lower by about √ε∞. It has no enhancement by phonons. None of these functionals has the carriers' dynamical screening, which narrows a real doped crystal's gap, and only the hybrid has part of their exchange. The absorption edge is the lowest vertical transition that the carriers don't block, whether or not it's allowed, with no excitons or band tails. The band that holds no carriers is taken to shift as its edge does. The array folds host states near the conduction edge onto each other, and the dopant's self-consistent potential mixes them. The scattering potential is the root-mean-square matrix element between those that first become nearly level, about 1.26 eV from the edge and 0.74 Å⁻¹ apart, times the cell's volume. Where a second band is nearly level at the same wavevector, the mean includes the element with it too, which may be zero by symmetry. In the Born approximation the rate of scattering between them goes as its square. It isn't a mobility, and says nothing of scattering between other states. It's left out where the dopant mixes them strongly with further levels.", "known_error": "The masses missed our check against measured plasma energies: for 10 pairs of host and dopant, HSE06's median error was 32%, and the meta-GGAs' 19 to 34%. In HSE06, Mo in In₂O₃ got no mass, and counts as a miss. P in Ge was within 1%, Sn in In₂O₃ about 10% too light, C in GaAs 45% too heavy, and Nb in SrTiO₃ 65% too light. Two labs' masses for Al in ZnO themselves differ by a factor of 1.8. The rise of the absorption edge, or of the Fermi level over the valence edge, missed our check: for 10 donors in oxides and GaN, HSE06's was always above the measured one, by a median of 0.24 eV, or 82%, and the meta-GGAs' by 0.23 to 0.29 eV. It had the right order in 39 of the 41 pairs of one lab's samples that differ by over 0.05 eV. The gap's narrowing by carriers missed our check: for Si in β-Ga₂O₃ and Zn in GaAs, HSE06 gave only about 12% of that inferred from measurements, and the meta-GGAs about 5%. In our tests on F in ZnO and Al in Si, a cutoff of 620 eV with finer grids moved the meta-GGAs' change of gap, Fermi level and mass by at most 1%. For Al in 54 atoms of Si, a finer k-mesh moved HSE06's by 3%, 1% and under 1%. The array's shape matters. For 147 dopants in two shapes of cell, scaled to one concentration, r²SCAN's change of gap differed by a median of 0.012 eV (28% of it), and for one in ten by over 0.04 eV, or more than its own size. Between two shapes of cell, for 120 donors and acceptors in r²SCAN, the dopant's effect on the Fermi level differed by a median of 0.006 eV (2% of its depth), and for one in ten by over 0.04 eV (9%). Its effect on the mass differed by under 4% of the mass for nine in ten.", "HSE06, a screened hybrid": {"k_mesh": "2×2×2, shifted off Γ", "spin": "It was run without spin.", "outcome": "Each dopant gives 1 free electron to the host's conduction band, or 1.3×10²¹ cm⁻³.", "undoped_gap_eV": 3.844, "gap_change_eV": -0.211, "conduction_edge": {"shift_eV": -0.258, "weight_kept_percent": 99, "on_the_dopant_percent": 1.1}, "valence_edge": {"shift_eV": -0.047, "weight_kept_percent": 90, "on_the_dopant_percent": 0.0}, "free_electrons": {"with_the_dopant": {"fermi_level_above_the_conduction_edge_eV": 1.11, "fermi_level_above_the_valence_edge_eV": 4.742, "absorption_edge's_rise_eV": 0.911, "optical_mass_in_electron_masses": 0.484, "unscreened_plasma_energy_eV": 1.94}, "undoped_in_a_uniform_background": {"gap_change_eV": -0.164, "fermi_level_above_the_conduction_edge_eV": 1.144, "absorption_edge's_rise_eV": 0.993, "optical_mass_in_electron_masses": 0.473, "unscreened_plasma_energy_eV": 1.96}, "undoped_with_rigid_bands": {"fermi_level_above_the_conduction_edge_eV": 1.103, "absorption_edge's_rise_eV": 1.116, "optical_mass_in_electron_masses": 0.488, "optical_mass_by_axis": {"along a": 0.479, "along b": 0.496, "along c": 0.488}, "unscreened_plasma_energy_eV": 1.93, "states_at_the_fermi_level_per_eV_cm3": 2.2e+21}}, "band_at_the_fermi_surface": {"slope_over_the_undoped_band's": 1.01, "with_only_the_seven_nearest_put_down_to_the_array": 1.01, "with_the_array's_own_slowing": 0.99, "weight_kept_percent": 97, "on_the_dopant_percent": 1.5, "mostly_in_its_shell": "s", "on_the_replaced_atom_when_undoped_percent": 2.0}, "scattering_potential_for_electrons_eV_ang3": 46.0}, "r²SCAN, a meta-GGA": {"k_mesh": "3×3×3, through Γ", "spin": "It was run without spin.", "outcome": "Each dopant gives 1 free electron to the host's conduction band, or 1.3×10²¹ cm⁻³.", "undoped_gap_eV": 2.658, "gap_change_eV": -0.084, "conduction_edge": {"shift_eV": -0.124, "weight_kept_percent": 98, "on_the_dopant_percent": 1.1}, "valence_edge": {"shift_eV": -0.04, "weight_kept_percent": 90, "on_the_dopant_percent": 0.0}, "free_electrons": {"with_the_dopant": {"fermi_level_above_the_conduction_edge_eV": 1.068, "fermi_level_above_the_valence_edge_eV": 3.643, "absorption_edge's_rise_eV": 0.995, "optical_mass_in_electron_masses": 0.516, "unscreened_plasma_energy_eV": 1.88}, "undoped_in_a_uniform_background": {"gap_change_eV": -0.03, "fermi_level_above_the_conduction_edge_eV": 1.101, "absorption_edge's_rise_eV": 1.082, "optical_mass_in_electron_masses": 0.504, "unscreened_plasma_energy_eV": 1.9}, "undoped_with_rigid_bands": {"fermi_level_above_the_conduction_edge_eV": 1.096, "absorption_edge's_rise_eV": 1.106, "optical_mass_in_electron_masses": 0.505, "optical_mass_by_axis": {"along a": 0.496, "along b": 0.516, "along c": 0.505}, "unscreened_plasma_energy_eV": 1.9, "states_at_the_fermi_level_per_eV_cm3": 2.3e+21}, "rigid_bands'_change_with_spin_orbit_coupling": {"fermi_level's_depth_eV": 0.0, "optical_mass_percent": 0}}, "band_at_the_fermi_surface": {"slope_over_the_undoped_band's": 0.98, "with_only_the_seven_nearest_put_down_to_the_array": 0.98, "with_the_array's_own_slowing": 0.97, "weight_kept_percent": 97, "on_the_dopant_percent": 1.5, "mostly_in_its_shell": "s", "on_the_replaced_atom_when_undoped_percent": 2.1}, "scattering_potential_for_electrons_eV_ang3": 39.0}, "TASK, a meta-GGA made for band gaps": {"k_mesh": "3×3×3, through Γ", "spin": "It was run without spin.", "outcome": "Each dopant gives 1 free electron to the host's conduction band, or 1.3×10²¹ cm⁻³.", "undoped_gap_eV": 3.779, "gap_change_eV": -0.141, "conduction_edge": {"shift_eV": -0.177, "weight_kept_percent": 99, "on_the_dopant_percent": 1.0}, "valence_edge": {"shift_eV": -0.035, "weight_kept_percent": 90, "on_the_dopant_percent": 0.0}, "free_electrons": {"with_the_dopant": {"fermi_level_above_the_conduction_edge_eV": 0.996, "fermi_level_above_the_valence_edge_eV": 4.633, "absorption_edge's_rise_eV": 0.863, "optical_mass_in_electron_masses": 0.526, "unscreened_plasma_energy_eV": 1.86}, "undoped_in_a_uniform_background": {"gap_change_eV": -0.095, "fermi_level_above_the_conduction_edge_eV": 1.032, "absorption_edge's_rise_eV": 0.945, "optical_mass_in_electron_masses": 0.511, "unscreened_plasma_energy_eV": 1.89}, "undoped_with_rigid_bands": {"fermi_level_above_the_conduction_edge_eV": 1.021, "absorption_edge's_rise_eV": 1.029, "optical_mass_in_electron_masses": 0.515, "optical_mass_by_axis": {"along a": 0.502, "along b": 0.531, "along c": 0.513}, "unscreened_plasma_energy_eV": 1.88, "states_at_the_fermi_level_per_eV_cm3": 2.3e+21}}, "band_at_the_fermi_surface": {"slope_over_the_undoped_band's": 0.98, "with_only_the_seven_nearest_put_down_to_the_array": 0.98, "with_the_array's_own_slowing": 0.97, "weight_kept_percent": 97, "on_the_dopant_percent": 1.4, "mostly_in_its_shell": "s", "on_the_replaced_atom_when_undoped_percent": 2.1}, "scattering_potential_for_electrons_eV_ang3": 39.0}, "LAK, a meta-GGA made for gaps and bonding": {"k_mesh": "3×3×3, through Γ", "spin": "It was run without spin.", "outcome": "Each dopant gives 1 free electron to the host's conduction band, or 1.3×10²¹ cm⁻³.", "undoped_gap_eV": 2.852, "gap_change_eV": -0.082, "conduction_edge": {"shift_eV": -0.121, "weight_kept_percent": 98, "on_the_dopant_percent": 1.1}, "valence_edge": {"shift_eV": -0.039, "weight_kept_percent": 90, "on_the_dopant_percent": 0.0}, "free_electrons": {"with_the_dopant": {"fermi_level_above_the_conduction_edge_eV": 1.053, "fermi_level_above_the_valence_edge_eV": 3.822, "absorption_edge's_rise_eV": 0.978, "optical_mass_in_electron_masses": 0.517, "unscreened_plasma_energy_eV": 1.88}, "undoped_in_a_uniform_background": {"gap_change_eV": -0.011, "fermi_level_above_the_conduction_edge_eV": 1.086, "absorption_edge's_rise_eV": 1.083, "optical_mass_in_electron_masses": 0.504, "unscreened_plasma_energy_eV": 1.9}, "undoped_with_rigid_bands": {"fermi_level_above_the_conduction_edge_eV": 1.084, "absorption_edge's_rise_eV": 1.092, "optical_mass_in_electron_masses": 0.505, "optical_mass_by_axis": {"along a": 0.496, "along b": 0.513, "along c": 0.505}, "unscreened_plasma_energy_eV": 1.9, "states_at_the_fermi_level_per_eV_cm3": 2.3e+21}}, "band_at_the_fermi_surface": {"slope_over_the_undoped_band's": 0.98, "with_only_the_seven_nearest_put_down_to_the_array": 0.98, "with_the_array's_own_slowing": 0.96, "weight_kept_percent": 96, "on_the_dopant_percent": 1.6, "mostly_in_its_shell": "s", "on_the_replaced_atom_when_undoped_percent": 2.0}, "scattering_potential_for_electrons_eV_ang3": 47.0}, "agreement": "The methods agree on the number of free carriers. At the undoped lattice the gap narrows in HSE06, r²SCAN, TASK and LAK. Against the rigid bands', the optical mass changes by no more than 8% in HSE06, r²SCAN, TASK and LAK."}, "run_times": ["PBEsol relaxation of a doped cell in VASP, 12 runs (64 atoms): 359 to 808 s each on 8 vCPUs (AMD EPYC, Intel Xeon).", "r²SCAN relaxation of a doped cell in VASP, 3 runs (64 atoms): 1,457 to 2,069 s each on 32 vCPUs (AMD EPYC, Intel Xeon).", "r²SCAN bands of the doped cell in VASP (64 atoms): 508 s on 32 vCPUs (AMD EPYC).", "r²SCAN bands of the undoped cell in VASP (64 atoms): 362 s on 32 vCPUs (Intel Xeon).", "r²SCAN bands of the undoped cell with carriers in a uniform background in VASP (64 atoms): 513 s on 32 vCPUs (Intel Xeon).", "TASK bands of the doped cell in VASP (64 atoms): 434 s on 32 vCPUs (AMD EPYC).", "TASK bands of the undoped cell in VASP (64 atoms): 498 s on 32 vCPUs (AMD EPYC).", "TASK bands of the undoped cell with carriers in a uniform background in VASP (64 atoms): 613 s on 32 vCPUs (AMD EPYC).", "LAK bands of the doped cell in VASP (64 atoms): 581 s on 32 vCPUs (AMD EPYC).", "LAK bands of the undoped cell in VASP (64 atoms): 369 s on 32 vCPUs (AMD EPYC).", "LAK bands of the undoped cell with carriers in a uniform background in VASP (64 atoms): 473 s on 32 vCPUs (AMD EPYC).", "HSE06 bands of the doped cell in VASP (64 atoms): 2,365 s on 32 vCPUs (Intel Xeon).", "HSE06 bands of the undoped cell in VASP (64 atoms): 3,772 s on 32 vCPUs (Intel Xeon).", "HSE06 bands of the undoped cell with carriers in a uniform background in VASP (64 atoms): 2,348 s on 32 vCPUs (AMD EPYC).", "r²SCAN stress of the doped cell in VASP (64 atoms): 723 s on 16 vCPUs (AMD EPYC).", "r²SCAN stress of the undoped cell in VASP (64 atoms): 757 s on 16 vCPUs (AMD EPYC)."]}